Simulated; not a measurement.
{"formula": "Y12Fe3In2", "space_group": "I4/mmm", "property": "Bader charges", "method": {"name": "r²SCAN, with Bader's analysis of the density", "program": "our DFT code", "known_error": "In our tests on over 100 crystals, our DFT code's and VASP's mean charges of an element differed by 0.01 e in the median, and by about 0.3 e at most, in perchlorates, where our DFT code's match a calculation with all the electrons."}, "notes": ["Sites are numbered by element in the order of the structure's list, and are given only where an element's atoms differ by 0.05 e or more.", "A Bader charge is not an oxidation state: in a salt it's usually smaller, and in an alloy it also counts how the atoms share the space.", "Our own script averages the atoms' charges, and gives any maximum of the density on a bond between two like atoms of a non-metal or metalloid to those atoms.", "Electrons between the atoms, as in an electride, count as an atom's unless the density has a maximum there.", "The remaining notes are on the crystal's structure and ground state.", "r²SCAN puts the magnetic metals Cr, Fe and Co too low in energy beside many of their compounds, so one that has been made can seem unstable, most of all where that element is among its competing phases.", "r²SCAN can give a metal moments that are too large, or that the real one lacks, and can choose the wrong order."], "caution": "The crystal's structure or ground state is in some doubt; see the notes after the results.", "structure": {"cell": {"a": 9.766, "c": 9.84}, "sites": [["Y", "8h", 0.308, 0.308, 0], ["Y", "16n", 0, 0.243, 0.1938], ["Fe", "2a", 0, 0, 0], ["Fe", "4e", 0, 0, 0.3818], ["In", "4c", 0, 0.5, 0]], "relaxed_in": "r²SCAN", "starting_structure": "a guess, made by putting other elements into another crystal's structure, and relaxing or resizing it with learned potentials"}, "values": {"mean_charges_e": {"Y": 1.08, "Fe": -2.33, "In": -2.45}, "charges_of_unlike_sites_e": {"Y1": 1.15, "Y2": 1.04, "Fe1": -2.59, "Fe2": -2.2}, "mean_basin_volumes_Å3": {"Y": 22.1, "Fe": 32.3, "In": 47.8}, "electrons_outside_the_atoms_per_formula_unit": 1.09}, "ground_state": {"method": "r²SCAN", "program": "our DFT code", "energy_above_hull_meV_per_atom": 37, "magnetic_order": "antiferromagnetic"}, "notes_on_the_results": {"notes": ["The density has maxima away from the nuclei, whose 1.09 electrons per formula unit belong to no atom.", "The basins leave out 2% of the cell, where the density is under 0.001 electrons per bohr³ or belongs to no atom.", "The remaining notes are on the crystal's structure and ground state.", "In its magnetic order, a distortion strains the crystal by up to 0.4% and shifts atoms by up to 0.01 Å, which is averaged out in the structure that is given."]}, "run_times": {"this_property": ["Our DFT code, r²SCAN single point with Bader charges (34 atoms, 96 k-points, spin-polarised): 79 s on 16 vCPUs (AMD EPYC)."]}}